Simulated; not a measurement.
{"step": "a step that breaks Ga2–O91, In21–O82, In22–O245, In23–O79, In28–F261, In30–O132, In40–O228, Zn58–O63, Zn60–O259, O128–Hf172, O136–Hf147 and Hf170–O232 and forms Ga2–F261, Ga5–O218, Ga14–O236, Ga19–O121, In21–O251, In22–O228, In25–O245, In28–O78, Zn60–O213, O136–Hf171, Hf158–O232, Hf163–O232 and Hf178–H262, which the search gave in place of Ga–O + HF → Ga–F + H–O", "site": "one of the stack's own Ga–O bonds", "place": "1.4 Å into the amorphous InGaZnO₄ from interface 1, amorphous InGaZnO₄ under amorphous HfO₂", "stack": "amorphous HfO₂ on amorphous InGaZnO₄", "model": "The clean cell has 260 atoms and is 11.0 × 11.0 Å in the plane. It repeats 14 Å of amorphous InGaZnO₄ and 12 Å of amorphous HfO₂, with no vacuum. The periodic stack has 14 Å of amorphous InGaZnO₄ and 12 Å of amorphous HfO₂, with two abrupt interfaces and no hydrogen. Both glasses were melted and quenched together, with walls to keep their cations from mixing, on the learned potential NEP89, and then annealed on the learned potential PET-MAD, while a restraint kept the layers from polarising along the normal. This one was chosen from 8 that r²SCAN relaxed, by their energies, gaps, built-in fields and odd coordinations. r²SCAN aged it by keeping whichever of 280 local disturbances lowered it, and relaxed its atoms and its period at a fixed area. It is one model of many possible local structures.", "method": "Plane-wave PAW DFT in our DFT code, with waves that fade out about a cutoff of 510 eV and end at 561, the one k-point (¼, ¼, ¼) and 0.01 eV of Gaussian smearing. A model of springs sketched routes for this step, with its possible partners and the sides from which they meet. PET-MAD and another learned potential followed those, and proposed 3 routes. The meta-GGA r²SCAN took a single point at each one's top, and relaxed the ends of each, with all atoms free in a fixed lattice. It ran a climbing-image nudged elastic band of five inner images on 3 of them, and the one with about the lowest top is given, with a preference for the named bonds and for low ends. That path dipped under an end, so it was run again from the dip. The screened hybrid HSE06 then relaxed that route's ends and band again. The values in the double range-separated hybrid HISS are single points on HSE06's structures. The values in r²SCAN+rVV10 and the GGA RPBE are single points on r²SCAN's structures. The periodic images of each stage's fitted dipole are removed by this study's own model of layered dielectrics. Every functional's start, top and end were solved with a search for lower electronic states. This is one step at one site of one model, and another mechanism can be lower. The energies have no vibrations, tunnelling or temperature.", "known_errors": "Against 10 measured activation energies of H₂'s reaction with dangling bonds and of the H's loss, with zero-point terms, HSE06 was 0.35 eV off on average (16% of their size). That missed our marks, but beat predicting no change between like cases. The others' mean misses were: HISS 0.36 eV (17%), r²SCAN 0.39 eV (18%). At the Si and Ge of a channel, its barriers counted from H₂ in the gas were on average 0.33 eV too low (21%), and its energies to free an H atom 0.48 eV too high (18%). Some of the measured barriers count from H₂ dissolved in the oxide, which could move that first error by 0.1 eV (6%) either way. Those are all in Si, SiGe, SiC or SiO₂, and no other material's, passivant's or step's energy was checked. In 162 cases drawn at random, a wider search from another seed found a top over 0.1 eV lower in r²SCAN for 11, by up to 1.05 eV (65% of its barrier). In 124 cases, VASP's r²SCAN barrier on the same structures differed by 0.01 eV on average (0.9%).", "notes": ["The path was begun for the named step, so a more direct one between these ends can be much lower.", "In HSE06 and r²SCAN the step between the relaxed ends differs from its name, as F261–H262 is parted at both ends and O91–H262 is bonded at both ends.", "In HSE06 and r²SCAN an atom over 5 Å away moves by over 0.4 Å between the ends, so the energies may include a change in the stack itself.", "The two paths differ in whether In40–O228, Ga5–O218, In22–O228, In25–O245 and Zn52–O124 change, so some of the functionals' spread may come from that."], "conventions": "The reaction energy is the end's less the start's. Each is this route's own local minimum, with the reactants or the products side by side, and their lowest form can lie well under it. Atoms keep their numbers in the clean stack, but for added ones and the site's own H, which follow those, and z runs across the layers. Each near atom is given in one periodic image, so a bond may cross the cell's edge. An IAO charge is an atom's charge in our DFT code's intrinsic atomic orbitals.", "bonds_in_HSE06": {"broken": ["Ga2–O91", "In21–O82", "In22–O245", "In23–O79", "In28–F261", "In30–O132", "In40–O228", "Zn58–O63", "Zn60–O259", "O128–Hf172", "O136–Hf147", "Hf170–O232"], "formed": ["Ga2–F261", "Ga5–O218", "Ga14–O236", "Ga19–O121", "In21–O251", "In22–O228", "In25–O245", "In28–O78", "Zn60–O213", "O136–Hf171", "Hf158–O232", "Hf163–O232", "Hf178–H262"]}, "barrier_eV": {"HSE06": 1.27, "HISS": 1.38, "r²SCAN": 1.34, "r²SCAN+rVV10": 1.33, "RPBE": 1.38}, "reverse_barrier_eV": {"HSE06": 0.15, "HISS": 0.14, "r²SCAN": 0.18, "r²SCAN+rVV10": 0.18, "RPBE": 0.3}, "reaction_energy_eV": {"HSE06": 1.12, "HISS": 1.24, "r²SCAN": 1.16, "r²SCAN+rVV10": 1.15, "RPBE": 1.07}, "eV over the neutral site alone and HF in the gas": {"start": {"HSE06": -0.8, "HISS": -1.1, "r²SCAN": -1.16, "r²SCAN+rVV10": -1.35, "RPBE": -0.16}, "top": {"HSE06": 0.48, "HISS": 0.28, "r²SCAN": 0.18, "r²SCAN+rVV10": -0.03, "RPBE": 1.22}, "end": {"HSE06": 0.33, "HISS": 0.14, "r²SCAN": 0.01, "r²SCAN+rVV10": -0.21, "RPBE": 0.92}}, "agreement_of_the_functionals": {"spread_of_the_barrier": "0.11 eV, or 9% of HSE06's barrier", "all_give_the_reaction_energy_one_sign": true}, "paths": {"HSE06": {"distance_along_it_angstrom": [0.0, 1.65, 3.13, 4.51, 6.33, 7.71, 9.08], "uncorrected_energy_eV": [0.0, 0.03, 0.28, 0.67, 1.0, 1.23, 1.07], "lengths_angstrom": {"Ga2–O91": [2.2, 2.45, 2.94, 3.12, 3.65, 3.83, 3.94], "Ga2–F261": [3.45, 3.56, 3.6, 3.53, 2.99, 2.23, 2.08], "Ga5–O218": [2.57, 2.22, 2.14, 2.12, 2.07, 2.04, 2.04], "Ga14–O236": [3.28, 2.87, 2.34, 2.31, 2.26, 2.24, 2.2], "Ga19–O121": [2.93, 2.56, 2.27, 2.24, 2.22, 2.23, 2.25], "In21–O82": [2.33, 2.36, 2.37, 2.42, 2.71, 2.9, 3.06], "In21–O251": [2.93, 2.81, 2.68, 2.64, 2.53, 2.52, 2.49], "In22–O228": [2.8, 2.34, 2.26, 2.26, 2.29, 2.32, 2.37], "In22–O245": [2.19, 2.71, 2.97, 2.98, 3.0, 3.03, 3.04], "In23–O79": [2.43, 2.58, 2.86, 2.99, 3.18, 3.25, 3.25], "In25–O245": [2.81, 2.24, 2.18, 2.18, 2.18, 2.17, 2.17], "In28–O78": [2.8, 2.78, 2.83, 2.83, 2.67, 2.49, 2.39], "In28–F261": [2.25, 2.27, 2.27, 2.3, 2.54, 2.86, 3.06], "In30–O132": [2.31, 2.3, 2.33, 2.37, 2.6, 2.93, 3.34], "In40–O228": [2.45, 2.87, 2.93, 2.92, 2.9, 2.87, 2.8], "Zn58–O63": [1.99, 1.99, 1.99, 2.02, 2.06, 2.3, 2.87], "Zn60–O213": [2.91, 2.8, 2.65, 2.62, 2.34, 2.24, 2.26], "Zn60–O259": [2.01, 2.03, 2.04, 2.01, 2.08, 2.16, 2.54], "O128–Hf172": [2.72, 2.7, 2.81, 2.87, 3.08, 3.14, 3.21], "O136–Hf147": [2.12, 2.13, 2.12, 2.08, 2.13, 2.32, 3.1], "O136–Hf171": [3.31, 3.32, 3.3, 3.27, 3.12, 2.79, 2.3], "Hf158–O232": [3.57, 3.55, 3.37, 3.31, 2.91, 2.8, 2.76], "Hf163–O232": [3.04, 3.05, 2.95, 2.89, 2.67, 2.65, 2.67], "Hf170–O232": [2.39, 2.4, 2.6, 2.73, 3.32, 3.46, 3.49], "Hf178–H262": [5.02, 4.96, 4.26, 3.3, 2.79, 2.53, 2.44], "F261–H262": [2.49, 2.46, 2.77, 3.24, 3.26, 3.18, 3.13]}}, "r²SCAN": {"distance_along_it_angstrom": [0.0, 1.34, 2.48, 3.68, 4.85, 6.24, 7.75], "uncorrected_energy_eV": [0.0, 0.11, 0.63, 0.81, 1.06, 1.31, 1.13], "lengths_angstrom": {"Ga2–O91": [2.27, 2.75, 2.98, 3.22, 3.61, 3.84, 3.96], "Ga2–F261": [3.52, 3.65, 3.62, 3.5, 3.07, 2.31, 2.08], "Ga14–O236": [3.18, 2.74, 2.65, 2.36, 2.29, 2.26, 2.2], "Ga19–O121": [2.83, 2.41, 2.35, 2.25, 2.23, 2.23, 2.25], "In21–O82": [2.42, 2.48, 2.52, 2.57, 2.7, 2.88, 3.06], "In21–O251": [2.84, 2.71, 2.64, 2.58, 2.53, 2.51, 2.49], "In22–O245": [2.39, 2.63, 2.67, 2.83, 2.88, 2.91, 2.95], "In23–O79": [2.42, 2.52, 2.65, 2.85, 3.04, 3.14, 3.18], "In28–O78": [2.69, 2.64, 2.67, 2.69, 2.64, 2.48, 2.37], "In28–F261": [2.26, 2.28, 2.28, 2.31, 2.41, 2.76, 3.06], "In30–O132": [2.3, 2.29, 2.32, 2.4, 2.55, 2.84, 3.36], "Zn52–O124": [2.68, 2.5, 2.46, 2.35, 2.31, 2.3, 2.29], "Zn58–O63": [1.99, 1.98, 1.99, 2.01, 2.04, 2.25, 2.87], "Zn60–O213": [2.84, 2.71, 2.66, 2.56, 2.36, 2.24, 2.26], "Zn60–O259": [2.02, 2.04, 2.02, 2.02, 2.07, 2.16, 2.52], "O128–Hf172": [2.69, 2.81, 2.84, 2.94, 3.06, 3.13, 3.21], "O136–Hf147": [2.13, 2.14, 2.12, 2.09, 2.13, 2.33, 3.09], "O136–Hf171": [3.31, 3.26, 3.26, 3.19, 3.07, 2.76, 2.3], "Hf158–O232": [3.57, 3.33, 3.31, 3.12, 2.91, 2.8, 2.74], "Hf163–O232": [3.07, 2.93, 2.93, 2.79, 2.69, 2.66, 2.69], "Hf170–O232": [2.39, 2.7, 2.71, 3.02, 3.31, 3.45, 3.5], "Hf178–H262": [5.02, 4.76, 3.83, 3.21, 2.84, 2.54, 2.43], "F261–H262": [2.45, 2.48, 2.97, 3.28, 3.3, 3.2, 3.14]}}}, "hydrogen's_vibrations_in_r²SCAN": {"moving_atoms_with_all_others_held": ["H262"], "harmonic_modes_per_cm": {"start": [808, 941, 3491], "top": [785, 1077, 3309], "end": [908, 1171, 3012]}, "note": "The top's unstable mode needs atoms that are held here, so it isn't among these, and the top's zero-point term keeps a mode too many.", "zero_point_energy_to_add_eV": {"barrier": {"H": -0.004, "D": -0.003}, "reverse_barrier": {"H": 0.005, "D": 0.003}, "reaction_energy": {"H": -0.009, "D": -0.007}}}, "rates": {"about": "Estimates as (kT/h) exp(−barrier/kT), with any zero-point term above, and with no entropy or tunnelling. They are for atoms that already lie as at that end, so the supply of a reactant isn't in them. A barrier under 0.15 eV has none, nor has a path with no top between its ends, or an end that is held or that lies over a dip. The isotope ratio is from the harmonic partition functions of the modes above. An error of 0.1 eV is a factor of 18 at 125 °C, and of 6 at 400 °C.", "forward at 125 °C": {"log10_per_second": {"HSE06": -3.1, "HISS": -4.5, "r²SCAN": -4.0, "r²SCAN+rVV10": -3.9, "RPBE": -4.5}, "spread_in_decades": 1.4, "rate_over_that_with_D_for_every_moving_H": 1.0}, "forward at 400 °C": {"log10_per_second": {"HSE06": 3.7, "HISS": 2.8, "r²SCAN": 3.1, "r²SCAN+rVV10": 3.2, "RPBE": 2.8}, "spread_in_decades": 0.9, "rate_over_that_with_D_for_every_moving_H": 1.0}, "reverse at 125 °C": {"log10_per_second": {"HSE06": 11.0, "r²SCAN": 10.6, "r²SCAN+rVV10": 10.6, "RPBE": 9.1}, "spread_in_decades": 1.9, "rate_over_that_with_D_for_every_moving_H": 0.9}, "reverse at 400 °C": {"log10_per_second": {"HSE06": 12.0, "r²SCAN": 11.8, "r²SCAN+rVV10": 11.8, "RPBE": 10.9}, "spread_in_decades": 1.1, "rate_over_that_with_D_for_every_moving_H": 0.9}}, "electrons_in_HSE06": {"gap of amorphous InGaZnO₄, eV": 2.62, "start": {"iao_charges": {"F261": -0.55, "H262": 0.38, "Ga2": 1.06, "O91": -0.75}}, "top": {"iao_charges": {"F261": -0.53, "H262": 0.35, "Ga2": 1.08, "O91": -0.76}}, "end": {"iao_charges": {"F261": -0.51, "H262": 0.35, "Ga2": 1.08, "O91": -0.77}}}, "ends_in_HSE06": {"start": [{"atom": "F261", "bonds_angstrom": {"Hf147": 2.155, "In28": 2.253}, "bond_angles_degrees": [99.0]}, {"atom": "H262", "bonds_angstrom": {"O91": 0.97}}, {"atom": "Ga2", "bonds_angstrom": {"O90": 1.815, "O249": 1.877, "O212": 1.885, "O78": 1.918, "O91": 2.202}}, {"atom": "O91", "bonds_angstrom": {"H262": 0.97, "Ga2": 2.202, "Hf144": 2.291, "Hf147": 2.326}, "bond_angles_degrees": [93.9, 95.6, 95.7, 111.3, 126.5, 129.5]}], "end": [{"atom": "F261", "bonds_angstrom": {"Ga2": 2.077, "Hf147": 2.168}, "bond_angles_degrees": [138.8]}, {"atom": "H262", "bonds_angstrom": {"O91": 0.987, "Hf178": 2.437}, "bond_angles_degrees": [88.2]}, {"atom": "Ga2", "bonds_angstrom": {"O90": 1.801, "O249": 1.846, "O212": 1.908, "O78": 2.02, "F261": 2.077}}, {"atom": "O91", "bonds_angstrom": {"H262": 0.987, "Hf144": 2.185, "Hf147": 2.226}, "bond_angles_degrees": [99.6, 101.9, 131.8]}]}, "near_atoms_in_HSE06_angstrom": {"start": {"H262": [2.26, 0.6, -1.73], "O91": [1.52, 0.19, -2.2], "O97": [-0.43, 0.34, 1.75], "O242": [0.65, -1.13, 0.11], "O128": [1.43, 1.77, 0.05], "Hf178": [-2.29, 0.6, 0.39], "Hf144": [-0.03, 1.78, -1.64], "O193": [-1.05, 2.18, 0.12], "Hf147": [1.85, -1.94, -1.32], "Hf172": [1.75, -0.41, 1.64], "O137": [-2.34, -1.36, 0.01], "O113": [-1.84, 0.7, -1.79], "Hf170": [-0.8, -2.4, 1.01], "F261": [3.56, -1.37, -2.5], "O89": [3.29, -0.72, 0.1], "O259": [-0.1, -2.08, -2.29], "In23": [-1.34, -0.85, -3.33], "Hf163": [-1.4, -0.06, 3.53], "O212": [-0.21, 1.14, -3.74], "O232": [0.85, -1.91, 2.67], "O195": [1.68, 2.93, -2.28], "Hf143": [2.68, 3.34, -0.51], "O130": [3.92, 1.77, -1.24], "O136": [3.15, -3.3, -0.34], "O63": [2.01, -3.33, -2.88], "Zn60": [-0.76, -3.81, -1.48], "Ga2": [1.53, 0.73, -4.34], "Zn58": [0.33, -3.58, -3.92], "Hf171": [0.86, -5.22, 1.09], "Ga11": [4.33, 1.43, -3.03], "O78": [3.44, 0.55, -4.34], "O90": [1.32, -0.88, -5.14], "O210": [-5.17, -1.48, -0.44], "In28": [2.89, -2.19, -4.49], "O82": [-0.57, -5.03, -2.85], "O257": [-5.09, 0.61, -2.56], "O213": [-3.44, -4.36, -2.49], "O79": [-1.18, -2.72, -4.87], "In21": [-2.53, 4.71, -2.95], "O249": [1.68, 2.15, -5.55], "Hf158": [0.17, -1.56, 6.15], "O218": [0.98, 4.58, -4.51], "O132": [1.39, -3.45, -5.65], "Ga5": [3.08, 3.27, -5.23], "In30": [-0.55, -3.26, -6.89], "Ga19": [4.59, -5.17, -4.57], "O251": [-4.8, 4.97, -4.79], "Ga14": [-3.16, -2.94, -8.41], "O121": [-5.28, -4.46, -7.18], "In25": [1.66, -3.32, -9.53], "In22": [3.29, 0.65, -9.88], "O245": [3.65, -1.48, -10.27], "O236": [5.02, -3.8, -9.86], "In40": [5.31, 3.09, -11.03], "O228": [4.35, 1.29, -12.39]}, "top, those over 0.1 Å from the start": {"H262": [0.0, 0.0, 0.0], "O91": [0.04, -0.05, -0.97], "O97": [-0.35, 0.42, 1.7], "O242": [0.67, -1.69, 0.77], "O128": [1.31, 2.01, 0.06], "Hf178": [-2.41, 0.67, 0.37], "Hf144": [-0.14, 2.01, -1.54], "O193": [-1.19, 2.29, 0.22], "Hf147": [1.45, -1.84, -1.15], "Hf172": [1.7, -0.46, 1.95], "O137": [-2.55, -1.34, -0.06], "O113": [-2.15, 1.03, -1.8], "Hf170": [-1.16, -2.62, 0.89], "F261": [1.94, -0.27, -2.5], "O89": [3.11, -0.75, 0.11], "O259": [-0.34, -2.18, -2.43], "In23": [-1.49, -0.6, -2.94], "Hf163": [-1.31, -0.04, 3.53], "O212": [-0.18, 1.17, -3.6], "O232": [0.91, -1.5, 3.42], "O130": [3.85, 1.83, -1.17], "O136": [2.84, -3.4, -0.12], "O63": [2.23, -2.85, -2.72], "Zn60": [-1.13, -4.06, -1.71], "Ga2": [1.45, 0.69, -4.45], "Zn58": [0.39, -3.31, -4.03], "Hf171": [0.94, -5.08, 1.02], "Ga11": [4.12, 1.43, -2.96], "O78": [3.42, 0.42, -4.33], "O90": [1.28, -0.87, -5.33], "O210": [-5.4, -1.48, -0.51], "In28": [2.93, -2.02, -4.53], "O82": [-0.25, -4.9, -3.13], "O257": [-5.26, 0.63, -2.53], "O213": [-3.18, -4.28, -2.6], "O79": [-1.11, -2.86, -5.24], "In21": [-2.76, 4.65, -3.15], "O249": [1.73, 2.04, -5.68], "O218": [1.12, 4.34, -4.57], "O132": [1.68, -3.45, -5.49], "Ga5": [2.85, 3.42, -5.13], "In30": [-0.69, -3.36, -7.19], "Ga19": [4.65, -4.96, -4.7], "O251": [-4.77, 5.0, -4.63], "Ga14": [-3.38, -2.87, -8.59], "O121": [-5.47, -4.46, -6.7], "In25": [1.83, -3.21, -9.67], "In22": [3.35, 0.96, -10.1], "O245": [3.56, -2.06, -10.32], "O236": [5.72, -3.77, -9.37], "In40": [5.51, 3.31, -10.93], "O228": [4.27, 1.07, -12.22]}, "end, those over 0.1 Å from the start": {"H262": [-0.02, 0.12, 0.13], "O91": [-0.15, -0.01, -0.84], "O97": [-0.29, 0.44, 1.72], "O242": [0.71, -1.68, 0.79], "O128": [1.28, 2.04, 0.02], "Hf178": [-2.39, 0.65, 0.31], "Hf144": [-0.18, 2.05, -1.57], "O193": [-1.21, 2.31, 0.22], "Hf147": [1.27, -1.68, -1.19], "Hf172": [1.74, -0.47, 1.98], "O137": [-2.58, -1.38, -0.07], "O113": [-2.19, 1.06, -1.85], "Hf170": [-1.14, -2.61, 0.87], "F261": [1.76, 0.01, -2.45], "O89": [3.11, -0.84, 0.13], "O259": [-0.25, -2.0, -2.58], "In23": [-1.57, -0.54, -3.06], "Hf163": [-1.29, -0.03, 3.5], "O212": [-0.25, 1.24, -3.63], "O232": [0.94, -1.5, 3.45], "O195": [1.59, 2.95, -2.32], "Hf143": [2.65, 3.44, -0.54], "O130": [3.82, 1.77, -1.15], "O136": [2.95, -3.86, 0.24], "O63": [2.54, -2.58, -2.41], "Zn60": [-1.11, -4.21, -1.67], "Ga2": [1.41, 0.67, -4.39], "Zn58": [0.31, -3.19, -4.12], "Hf171": [1.09, -4.98, 0.98], "Ga11": [4.09, 1.41, -2.94], "O78": [3.4, 0.37, -4.29], "O90": [1.26, -0.93, -5.21], "O210": [-5.42, -1.55, -0.52], "In28": [3.01, -1.98, -4.39], "O82": [-0.18, -4.81, -3.16], "O257": [-5.29, 0.59, -2.54], "O213": [-3.17, -4.3, -2.61], "O79": [-1.17, -2.84, -5.32], "In21": [-2.81, 4.63, -3.17], "O249": [1.72, 1.99, -5.64], "O218": [1.08, 4.34, -4.61], "O132": [1.84, -3.51, -5.23], "Ga5": [2.82, 3.41, -5.13], "In30": [-0.81, -3.37, -7.27], "Ga19": [4.61, -4.94, -4.66], "O251": [-4.81, 4.99, -4.62], "Ga14": [-3.46, -2.86, -8.62], "O121": [-5.52, -4.44, -6.68], "In25": [1.78, -3.21, -9.65], "In22": [3.31, 0.95, -10.05], "O245": [3.51, -2.07, -10.31], "O236": [5.68, -3.77, -9.37], "In40": [5.47, 3.28, -10.94], "O228": [4.27, 1.1, -12.21]}}, "other_routes_in_r²SCAN": ["Its top lies 0.43 eV over the given one's, and in it O89–H262 also breaks and F261–H262 doesn't change as named.", "Its top lies 0.67 eV over the given one's, and in it O210–H262 also breaks and F261–H262 doesn't change as named."], "run_times": ["r²SCAN relaxation in our DFT code (260 atoms): 120 s on 16 vCPUs (AMD EPYC).", "r²SCAN single point with a search for lower states in our DFT code, 4 runs (260 to 262 atoms): 162 to 236 s each on 32 vCPUs (AMD EPYC, Intel Xeon).", "sketches of the reaction's routes from a model of springs: 5 s on 2 vCPUs (AMD EPYC).", "searches for saddles and their ends with a learned potential, and not DFT (262 atoms): 65 s on one shared H100.", "r²SCAN single point in our DFT code, 3 runs (262 atoms): 104 to 189 s each on 16 vCPUs (Intel Xeon).", "r²SCAN relaxation of a reaction's end in our DFT code, 8 runs (262 atoms): 191 to 507 s each on 16 vCPUs (AMD EPYC, Intel Xeon).", "search of the reaction's routes with the learned potential PET-MAD (262 atoms): 1,296 s on 16 vCPUs (AMD EPYC).", "r²SCAN elastic band in our DFT code, 4 runs (262 atoms): 1,087 to 1,392 s each on 32 vCPUs (Intel Xeon).", "HSE06 relaxation in our DFT code (260 atoms): 395 s on 32 vCPUs (AMD EPYC).", "HSE06 single point with a search for lower states in our DFT code (260 atoms): 70 s on one H100.", "HSE06 relaxation of a reaction's end in our DFT code, 2 runs (262 atoms): 22 to 26 s each on one H200.", "HSE06 elastic band in our DFT code (262 atoms): 144 s on one H200.", "HSE06 single point with a search for lower states in our DFT code, 3 runs (262 atoms): 59 to 67 s each on one H200.", "HISS single point with a search for lower states in our DFT code, 4 runs (260 to 262 atoms): 79 to 98 s each on one H200.", "RPBE single point with a search for lower states in our DFT code, 4 runs (260 to 262 atoms): 81 to 132 s each on 32 vCPUs (AMD EPYC, Intel Xeon).", "r²SCAN+rVV10 single point with a search for lower states in our DFT code, 4 runs (260 to 262 atoms): 97 to 130 s each on 32 vCPUs (AMD EPYC, Intel Xeon).", "r²SCAN displacements of hydrogen in our DFT code, 3 runs (262 atoms): 304 to 544 s each on 16 vCPUs (Intel Xeon)."]}